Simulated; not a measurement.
{"formula": "BaMg2V2O8", "space_group": "R-3", "property": "lattice thermal conductivity", "of": {"temperature_K": 600}, "method": {"name": "the phonons' Boltzmann equation with three-phonon, four-phonon and isotope scattering, and wave-like tunnelling between branches, on forces from r²SCAN", "program": "The DFT code, phono3py 4.13 and FourPhonon 1.3, with our own scripts for the force constants", "known_error": "In our test of r²SCAN near 300 K on 7 crystals with such strongly damped phonons, it was typically a factor of 1.4 from the measured value, and mostly too low."}, "notes": ["The crystal is taken as perfectly ordered, and any mixing of its elements on one kind of site, as in a solid solution, would usually lower the conductivity, and greatly if their masses differ widely.", "The conductivity is a mean over directions, for the perfect lattice as it is at 0 K, whether or not that survives to this temperature.", "The force constants were fitted to the forces in 108 randomly displaced supercells, with Born charges found by perturbation theory with r²SCAN.", "The strongest bonds set the cubic forces' share, which says little of a loosely held atom.", "The carriers' medians are weighted by the heat that each mode carries, and that of the free path needn't be the product of the other two. These medians follow whichever modes still carry the heat, so more scattering can raise them.", "Branches are counted from the lowest at each wavevector.", "The phonons' mesh has 729 wavevectors, and a listed mode's share of the heat is that of all its equivalent wavevectors together. The modes nearest Γ also stand for the longer waves that the mesh misses, so their shares, and those of the lowest frequencies, depend on the mesh. The four-phonon rates are sampled at random, so the lifetime and share of a mode that is scattered mostly that way can be far off.", "Tunnelling between branches is in the conductivity, and is left out of the shares of the heat and of the medians.", "An element's sites are numbered in the order in which the structure lists them.", "Wavevectors q are in the reciprocal axes of the conventional cell.", "The remaining notes are on the crystal's structure and ground state.", "In our tests on thirteen oxides of pentavalent V, the gap in r²SCAN was from 13% narrower than the measured one to 30% wider, and more often wider."], "caution": "Some of these results are doubtful; see the notes after them.", "values": {"conductivity_W_per_m_K": 2.0, "conductivity_by_axis_W_per_m_K": {"a": 2.4, "b": 2.4, "c": 1.2}, "isotopically_pure_conductivity_W_per_m_K": 2.0, "conductivity_in_100_nm_grains_W_per_m_K": 1.9, "conductivity_by_axis_within_one_100_nm_grain_W_per_m_K": {"a": 2.2, "b": 2.2, "c": 1.1}, "frequency_below_which_heat_is_carried_in_100_nm_grains_cm-1": {"50%": 118, "90%": 393}, "percent_of_heat_by_the_lowest_three_branches_in_100_nm_grains": 43, "lattice_thermal_diffusivity_mm2_per_s": 0.69, "isochoric_heat_capacity_MJ_per_m3_K": 2.94, "heat_carriers": {"median_free_path_nm": 3.4, "median_speed_km_per_s": 2.6, "median_lifetime_ps": 1.2, "percent_of_heat_capacity_that_carries_half_the_heat": 1.9}, "frequency_below_which_heat_is_carried_cm-1": {"50%": 89, "90%": 364}, "percent_of_heat_by_frequency_cm-1": {"0 to 50": 28, "50 to 100": 23, "100 to 150": 13, "150 to 200": 8, "200 to 250": 4, "250 to 300": 5, "300 to 350": 7, "350 to 400": 3, "400 to 450": 2, "450 to 500": 2, "over 500": 5}, "percent_of_heat_by_branch": {"1": 17, "2": 17, "3": 16, "4": 3, "5": 7, "6": 6, "7 to 39": 34}, "modes_that_carry_the_most_heat": [{"branch": 2, "at": "q = (1/9, 0, 0)", "equivalent_wavevectors": 6, "frequency_cm-1": 31, "speed_km_per_s": 3.6, "lifetime_ps": 12, "percent_of_heat": 4.6}, {"branch": 3, "at": "q = (1/9, 0, 0)", "equivalent_wavevectors": 6, "frequency_cm-1": 52, "speed_km_per_s": 5.2, "lifetime_ps": 5.6, "percent_of_heat": 4.5}, {"branch": 3, "at": "q = (0, 0, 1/3)", "equivalent_wavevectors": 2, "frequency_cm-1": 20, "speed_km_per_s": 4.1, "lifetime_ps": 33, "percent_of_heat": 3.0}, {"branch": 1, "at": "q = (1/9, 0, 0)", "equivalent_wavevectors": 6, "frequency_cm-1": 28, "speed_km_per_s": 3.3, "lifetime_ps": 8.8, "percent_of_heat": 2.9}, {"branch": 2, "at": "q = (0, 1/9, 1/3)", "equivalent_wavevectors": 6, "frequency_cm-1": 32, "speed_km_per_s": 3.0, "lifetime_ps": 12, "percent_of_heat": 2.7}, {"branch": 3, "at": "q = (1/9, 0, 1/3)", "equivalent_wavevectors": 6, "frequency_cm-1": 55, "speed_km_per_s": 4.7, "lifetime_ps": 4.6, "percent_of_heat": 2.4}, {"branch": 3, "at": "q = (0, 1/9, 1/3)", "equivalent_wavevectors": 6, "frequency_cm-1": 59, "speed_km_per_s": 5.0, "lifetime_ps": 3.6, "percent_of_heat": 2.2}, {"branch": 1, "at": "q = (0, 1/9, 1/3)", "equivalent_wavevectors": 6, "frequency_cm-1": 28, "speed_km_per_s": 2.8, "lifetime_ps": 12, "percent_of_heat": 2.1}], "heat_capacity_weighted_anharmonic_linewidth_percent_of_frequency": 4.7, "cubic_forces_at_classical_thermal_displacements_percent_of_harmonic": 22, "four_phonon_percent_of_heat_carrying_phonons_scattering": 17, "tunnelling_percent_of_conductivity": 29}, "structure": {"cell": {"a": 5.075, "c": 22.386}, "sites": [["Ba", "3a", 0, 0, 0], ["Mg", "6c", 0, 0, 0.1715], ["V", "6c", 0, 0, 0.4242], ["O", "6c", 0, 0, 0.3501], ["O", "18f", -0.0002, 0.3483, 0.7806]], "relaxed_in": "r²SCAN", "starting_structure": "a calculated one from the Open Quantum Materials Database"}, "ground_state": {"method": "r²SCAN", "program": "dft", "energy_above_hull_meV_per_atom": 6, "magnetic_order": "none"}, "notes_on_the_results": {"notes": ["The conductivity would be 19% higher without four-phonon scattering, and unchanged in the relaxation-time approximation.", "Our own correction for the longest sound waves, which phono3py's mesh samples poorly, gives 8% of the conductivity.", "The grains' walls are taken to scatter every phonon. The conductivity in grains includes 0.60 W/(m K) of tunnelling, which was calculated again with the walls' scattering added to the modes' widths. The values by axis within one grain include tunnelling.", "Tunnelling isn't calculated again for the mean values without four-phonon scattering and with one isotope of each element, but is held at 0.60 W/(m K).", "By the fitted force constants, the lowest optical mode at Γ is 88 cm⁻¹, moving the atoms mostly perpendicular to c, with 67% of its kinetic energy on Ba and 16% on O (13% on O2); and the lowest mode of the waves that double the cell, at q = (0, 0, 3/2), is 65 cm⁻¹, moving the atoms mostly perpendicular to c, with 94% of its kinetic energy on Ba. A mode can be low because its atoms are heavy, so these shares needn't show which atom is held most loosely.", "At 600 K its phonons are strongly damped. Heat then also shifts their frequencies, which is left out, and can change the value by a third or more.", "A separate calculation of its harmonic spectrum, by frozen waves, found no imaginary mode at its own wavevectors.", "The remaining notes are on the crystal's structure and ground state.", "The crystal lies 6 meV per atom above another structure of this formula, a measured one (COD 2002354) in space group I4_1/acd."]}, "run_times": {"this_property": ["Drawing of randomly displaced supercells: 2 s on 4 vCPUs (AMD EPYC).", "r²SCAN single point, 58 runs: from 9 s (39 atoms, 2×2×2 k-mesh) to 23 s (39 atoms, 12 k-points) on 4 vCPUs, summing to 15 min.", "r²SCAN single point, 54 runs: from 6 s (52 atoms, 2×2×2 k-mesh) to 24 s (65 atoms, 12 k-points) on 16 vCPUs, summing to 12 min.", "r²SCAN DFPT permittivity and Born charges with their ground state (13 atoms, 64 k-points, further k-points of its own for the field's response): 11 s on 16 vCPUs (Intel Xeon).", "phono3py and FourPhonon, phonon Boltzmann transport with three-phonon scattering and randomly sampled four-phonon processes, after a fit of force constants to given forces (13 atoms, 729 three-phonon q-points): 6.6 min on 16 vCPUs (AMD EPYC).", "Together these used 5.9 vCPU-hours."]}}